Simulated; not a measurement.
{"material": "amorphous Ni₅₀Ti₂₈B₂₂", "nominal_atomic_percent": {"B": 22.0, "Ni": 50.0, "Ti": 28.0}, "how_its_cells_were_made": "The learned potential PET-MAD-S 1.6 cooled 6 melts of about 100 atoms (starting temperature 2700 to 3000 K) at 75 to 83 K/ps, with its pressure corrected to DFT's, to 45% of their starting temperature, and then to 300 K in a few ps. VASP, in r²SCAN at one k-point, without spin, then relaxed each glass's atoms and volume at 0 K. So fast a quench leaves more disorder than a real glass has, and the composition may really crystallise or unmix.", "cell": "Number 5 of 5. One cell's values scatter about the glass's.", "atoms_in_the_cell": {"B": 22, "Ni": 50, "Ti": 28}, "structure": {"method": "A learned potential's quench, relaxed in r²SCAN by VASP.", "cubic_cell_side_angstrom": 10.344, "positions_angstrom": {"B": [[0.38, 3.8, 3.15], [4.44, 8.15, 7.81], [2.91, 0.19, 9.12], [0.52, 0.72, 1.58], [6.93, 5.65, 8.0], [2.22, 6.96, 4.51], [7.83, 9.33, 7.06], [7.79, 2.54, 0.79], [1.82, 2.92, 9.9], [3.71, 8.2, 0.69], [8.96, 9.56, 8.32], [4.22, 6.76, 1.46], [0.45, 5.78, 7.93], [4.18, 1.1, 5.94], [7.28, 9.15, 2.11], [0.74, 2.07, 6.61], [10.04, 5.54, 6.33], [9.8, 6.1, 9.42], [8.26, 1.59, 4.59], [5.15, 5.33, 1.42], [3.89, 0.1, 2.71], [7.56, 8.53, 3.71]], "Ni": [[0.56, 1.84, 3.31], [6.03, 1.99, 10.15], [0.85, 5.44, 4.54], [7.84, 10.08, 5.12], [4.89, 4.7, 7.88], [3.96, 3.88, 2.61], [1.04, 4.82, 9.73], [9.3, 8.31, 9.9], [3.12, 5.43, 5.72], [1.34, 0.99, 10.11], [7.38, 7.86, 5.69], [3.19, 10.14, 0.83], [3.45, 3.02, 6.34], [2.14, 1.19, 5.38], [7.2, 0.61, 1.21], [7.13, 8.65, 0.19], [7.49, 3.5, 4.53], [6.35, 1.68, 5.65], [7.78, 6.38, 9.71], [3.41, 9.91, 7.2], [2.28, 1.54, 7.82], [2.5, 6.66, 0.3], [0.94, 7.37, 9.02], [3.65, 1.91, 9.88], [10.1, 0.9, 5.31], [2.79, 3.75, 8.4], [0.22, 2.51, 8.53], [8.03, 5.47, 6.06], [3.86, 9.93, 4.59], [3.0, 8.57, 9.22], [7.17, 0.15, 8.7], [5.58, 8.17, 4.1], [8.44, 4.5, 0.68], [3.5, 7.84, 5.83], [1.07, 7.11, 6.4], [8.16, 2.45, 9.22], [3.25, 8.09, 2.77], [8.91, 7.94, 2.11], [6.61, 8.04, 8.11], [4.21, 1.9, 4.05], [1.83, 10.17, 2.91], [5.27, 9.13, 1.73], [10.2, 6.38, 0.94], [8.53, 2.34, 2.65], [7.0, 3.59, 7.16], [0.84, 7.59, 3.04], [1.14, 4.16, 6.77], [6.79, 5.9, 4.15], [9.72, 9.1, 6.28], [4.83, 1.59, 1.7]], "Ti": [[2.28, 3.48, 4.36], [5.65, 9.65, 6.38], [5.15, 6.85, 9.69], [8.98, 7.23, 7.61], [1.48, 9.18, 5.03], [1.02, 8.82, 0.88], [6.31, 0.51, 3.43], [0.88, 9.67, 8.1], [3.57, 4.38, 0.18], [1.72, 5.37, 2.16], [9.33, 10.13, 3.03], [9.04, 4.37, 8.18], [6.37, 4.26, 9.82], [9.71, 3.43, 5.19], [5.3, 3.93, 5.25], [5.49, 6.58, 6.44], [9.28, 0.41, 10.25], [9.03, 5.18, 2.87], [2.49, 2.08, 1.84], [4.37, 6.04, 3.64], [5.11, 9.81, 9.6], [6.37, 3.67, 2.36], [10.28, 3.04, 0.94], [2.88, 6.32, 8.04], [5.23, 1.98, 7.88], [9.44, 7.29, 4.63], [6.72, 6.79, 1.88], [8.58, 1.29, 7.1]]}}, "density": {"method": "The volume that VASP's r²SCAN gave after the learned potential's quench.", "known_error": "Against 31 measured amorphous metals it was 3% high on average, and its root-mean-square error in a change was 9%.", "g_per_cm3": 6.77}, "resistivity": {"method": "Calculated by the Kubo–Greenwood formula, in r²SCAN without spin, by our plane-wave PAW DFT code, at 500 eV on a shifted 3×3×3 mesh. The formula's delta function is broadened to a half-width of 0.1 eV at 1/e of its height. The conductivity is averaged over the axes. The structure is VASP's relaxed one, with no thermal motion, so the temperature enters only by the Fermi function. Spin–orbit coupling, localisation beyond the cell, and a real sample's impurities, voids and surfaces are left out.", "known_error": "It narrowly missed our bar on 93 measured amorphous metals with under 40% of Mn, Fe and Co. It was about 10% low on average, and the root-mean-square error of the logarithm was 26% (32% among films), against 53% for one constant. By a split made afterwards, the 71 that are based on transition metals give 21% against 28%, with 83% of clearly different pairs in the right order, where our bar is 85%. All ten that measure over 300 µΩ cm came out at 0.4 to 0.7 of that. Only one of the 93 held nitrogen, and none was a boride or phosphide of an early transition metal.", "at_300_k_microohm_cm": 215.0, "at_other_broadenings_microohm_cm": {"0.05 eV": 253.0, "0.2 eV": 205.0, "0.4 eV": 199.0}, "notes_on_the_results": {"cautions": ["The ten checked alloys that were calculated at over 200 µΩ cm came out at 0.5 to 1.4 of their measured values, and mostly too low."]}}, "density_of_states": {"method": "Our sums over the same levels, in r²SCAN without spin, by our plane-wave PAW DFT code, each broadened by exp(−x²/s²) with s = 0.15 eV, and counting both spins.", "known_error": "It wasn't checked against measurements. A measured Sommerfeld coefficient is larger than the bare one, by the electrons' coupling to vibrations and spins.", "at_the_fermi_level_per_ev_and_atom": 0.64}, "run_times": ["r²SCAN ground state and Kubo–Greenwood sums in our DFT code (100 atoms): 146 s on 16 vCPUs (AMD EPYC)."]}